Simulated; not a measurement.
{"formula": "Ca2ZrS4", "space_group": "Pbam", "property": "spin–orbit splittings at the band edges", "method": {"name": "r²SCAN with spin–orbit coupling", "program": "dft", "known_error": "In our tests on 11 semiconductors with no atom heavier than tellurium, r²SCAN's split-off energies were typically 5% under the measured ones (in Carrier and Wei, arXiv:cond-mat/0403409), while its gaps are usually too narrow, and its spin splittings have had only one test against measurement (Sakano et al., arXiv:1205.3005)."}, "notes": ["The bands, and so the gap, were made self-consistent with spin–orbit coupling, with no atom moved.", "The crystal has an inversion, which with time reversal keeps every level twofold, so no band's spins are split.", "The remaining notes are on the crystal's structure and ground state.", "The gap in r²SCAN is typically 20 to 30% too narrow, by our tests."], "structure": {"cell": {"a": 6.999, "b": 11.764, "c": 3.888}, "sites": [["Ca", "4g", 0.0943, 0.3169, 0], ["Zr", "2b", 0, 0, 0.5], ["S", "4g", 0.238, 0.0453, 0], ["S", "4h", 0.1213, 0.7965, 0.5]], "relaxed_in": "r²SCAN", "starting_structure": "a calculated one from the Alexandria database"}, "values": {"r²SCAN_gap_without_the_coupling_eV": 1.6, "r²SCAN_gap_with_the_coupling_eV": 1.6, "valence_top_at": "Γ", "conduction_bottom_at": "Γ", "valence_spin_splitting_meV": 0, "valence_spin_splitting_coefficient_α_eV_Å": 0, "conduction_spin_splitting_meV": 0, "conduction_spin_splitting_coefficient_α_eV_Å": 0}, "ground_state": {"method": "r²SCAN", "program": "dft", "energy_above_hull_meV_per_atom": 23, "magnetic_order": "none"}, "notes_on_the_results": {"notes": ["Without the coupling, neither edge is a threefold level that lies clear of the other bands, so no split-off energy is given.", "The remaining notes are on the crystal's structure and ground state.", "Another structure of this formula, one from our own calculations in space group Cmmm, lies 21 meV per atom below the crystal."]}, "run_times": {"this_property": ["r²SCAN+SOC single point with band energies (14 atoms, 30 k-points, with a search for the band edges over many further k-points): 16 s on 16 vCPUs (AMD EPYC)."]}}